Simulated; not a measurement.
{"formula": "RbBa2P5O15", "space_group": "Pc", "property": "relaxed structure and ground state", "method": {"name": "revPBE+D3", "program": "dft", "in_general": "The crystal is relaxed with density functional theory in a plane-wave PAW code, using revPBE+D3, with spin. That is revPBE, a GGA functional, with the D3(BJ) correction for dispersion forces. DFT starts from a learned potential's guess (PET-MAD or PET-OMat) where that lies near the starting structure, and from the starting structure too where the guess goes far. A few collinear magnetic orders are tried wherever a moment survives, and the relaxation keeps the starting symmetry unless such an order lowers it. All this is at 0 K, for perfectly ordered crystals, without zero-point energy, spin–orbit coupling or a Hubbard U."}, "values": {"volume_Å3_per_atom": 15.33, "density_g_per_cm3": 3.56, "formation_energy_eV_per_atom": -2.415, "band_gap_eV": 5.47, "least_direct_gap_eV": 5.5, "magnetic_order": "none"}, "structure": {"cell": {"a": 8.756, "b": 7.34, "c": 14.004, "beta": 128.41}, "sites": [["Rb", "2a", -0.0077, 0.1377, 0.0001], ["Ba", "2a", 0.1862, 0.3394, 0.3799], ["Ba", "2a", 0.5908, 0.3722, 0.2905], ["P", "2a", 0.0914, 0.3917, 0.6078], ["P", "2a", 0.3929, 0.159, 0.9864], ["P", "2a", 0.4161, 0.1508, 0.7853], ["P", "2a", 0.7598, 0.3483, 0.6189], ["P", "2a", 0.803, 0.0478, 0.1872], ["O", "2a", 0.1961, 0.4547, 0.1985], ["O", "2a", 0.2364, 0.2217, 0.6455], ["O", "2a", 0.2973, 0.0138, 0.482], ["O", "2a", 0.3247, 0.2146, 0.8529], ["O", "2a", 0.3629, 0.3265, 0.0363], ["O", "2a", 0.424, 0.0523, 0.281], ["O", "2a", 0.5772, 0.3648, 0.4888], ["O", "2a", 0.5905, 0.2668, 0.8307], ["O", "2a", 0.6224, 0.1245, 0.0541], ["O", "2a", 0.7518, 0.1669, 0.6809], ["O", "2a", 0.8027, 0.122, 0.2874], ["O", "2a", 0.8212, 0.5003, 0.7077], ["O", "2a", 0.935, 0.2919, 0.6146], ["O", "2a", 0.9808, 0.0797, 0.1966], ["O", "2a", 0.9944, 0.4343, 0.4761]], "relaxed_in": "revPBE+D3", "starting_structure": "a measured one from the Crystallography Open Database", "before_relaxation": {"space_group": "Pc", "cell": {"a": 8.681, "b": 7.312, "c": 13.837, "beta": 128.5}, "sites": [["Rb", "2a", 0, 0.1419, 0], ["Ba", "2a", 0.1846, 0.3415, 0.3802], ["Ba", "2a", 0.5922, 0.3731, 0.2901], ["P", "2a", 0.092, 0.395, 0.6084], ["P", "2a", 0.3895, 0.158, 0.984], ["P", "2a", 0.4145, 0.1497, 0.7819], ["P", "2a", 0.761, 0.3446, 0.6209], ["P", "2a", 0.8058, 0.0506, 0.1867], ["O", "2a", 0.1997, 0.4541, 0.1991], ["O", "2a", 0.2359, 0.2261, 0.6442], ["O", "2a", 0.291, 0.0118, 0.4781], ["O", "2a", 0.3274, 0.2117, 0.851], ["O", "2a", 0.3575, 0.3255, 0.0327], ["O", "2a", 0.4195, 0.0506, 0.2748], ["O", "2a", 0.5796, 0.3578, 0.4915], ["O", "2a", 0.5911, 0.2612, 0.8286], ["O", "2a", 0.6195, 0.1222, 0.0555], ["O", "2a", 0.7635, 0.1626, 0.6838], ["O", "2a", 0.8168, 0.1234, 0.2912], ["O", "2a", 0.8184, 0.4955, 0.7093], ["O", "2a", 0.9381, 0.2991, 0.6175], ["O", "2a", 0.9764, 0.0848, 0.1891], ["O", "2a", 0.9928, 0.4389, 0.4768]]}}, "measured": ["Measured at 173 K: a = 8.681 Å, b = 7.312 Å, c = 13.837 Å and β = 128.50° (Zhao et al., Journal of the American Chemical Society, 2014; COD 4121993). The relaxed volume is 2.6% larger. In the measured cell, the relaxed fractional coordinates put every atom within 0.10 Å of its measured place."], "notes_on_the_results": {"notes": ["Relaxed RbBa₂P₅O₁₅: space group Pc, 46 atoms in the primitive cell, 15.33 Å³ per atom, 3.56 g/cm³", "Neighbours: Rb has 10 O at 2.85 to 3.57 Å [2 more O at 3.71 to 3.76 Å]. Ba1 and Ba2 have 8 O at 2.63 to 3.18 Å [more O from 3.57 Å]. P1, P2, P3, P4 and P5 have 4 O at 1.50 to 1.66 Å. O1, O5 and O15 have 1 P at 1.51 Å, 2 Ba at 2.73 to 3.00 Å and 1 Rb at 3.16 to 3.27 Å. O2 and O10 have 2 P at 1.62 to 1.66 Å (127 to 136° apart) and 1 Rb at 3.20 to 3.57 Å. O3, O8 and O14 have 1 P at 1.50 Å, 1 Ba at 2.64 to 2.78 Å and 1 Rb at 2.85 to 3.04 Å. O4, O9 and O13 have 2 P at 1.61 to 1.64 Å (129 to 138° apart). O6 has 1 P at 1.50 Å, 1 Ba at 2.72 Å and 1 Rb at 3.42 Å. O7 and O12 have 1 P at 1.50 to 1.51 Å and 2 Ba at 2.76 to 3.03 Å. O11 has 1 P at 1.51 Å, 2 Ba at 2.63 and 3.18 Å and 1 Rb at 3.02 Å. The shortest Ba–P distance is 3.45 Å and Rb–P 3.63 Å.", "Formation energy: −2.415 eV per atom, from bcc Rb (space group Im-3m), bcc Ba (space group Im-3m), black P (space group Cmce; measured enthalpies usually start from red P or else from white P, which lies higher) and O₂ molecules.", "Magnetism: no moments survive from a start with parallel spins.", "Band gap (revPBE+D3): 5.47 eV, indirect, from the zone-boundary point k = (0.5, 0.5, 0) to Γ. The least direct gap is 5.50 eV, at Γ. Here k is in the reciprocal axes of the conventional cell."]}, "run_times": {"this_calculation": ["The learned potential PET-MAD, first guess at the structure, which DFT may not use (46 atoms): 21 s on 4 vCPUs (AMD EPYC).", "revPBE+D3 single point, 2 runs (46 atoms): 25 s (75 k-points) and 32 s (18 k-points, spin-polarised) on 16 vCPUs (AMD EPYC).", "revPBE+D3 relaxation (46 atoms, 18 k-points, 10 steps): 42 s on 16 vCPUs (Intel Xeon).", "revPBE+D3 single point with band energies, 2 runs (46 atoms, 18 k-points): 19 s (bands at 21 k-points) and 67 s (bands at 60 k-points) on 16 vCPUs.", "s-dftd3, D3 dispersion energies at several volumes (46 atoms): 1 s on 4 vCPUs (AMD EPYC).", "Together these used 51 vCPU-minutes."]}}